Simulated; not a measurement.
{"formula": "HfZrSi", "space_group": "P-62m", "property": "electric field gradients and quadrupole couplings", "method": {"name": "r²SCAN", "program": "dft", "known_error": "In our tests on 74 crystals, 83 quadrupole couplings of various elements lay typically 10% from the measured ones, and within 25% four times in five, though small ones can be far off."}, "notes": ["The gradients are for atoms at rest. Vzz is the tensor's principal value of largest size. A coupling is the size of eQVzz/h, for the isotope's tabulated quadrupole moment Q (Stone, IAEA, INDC(NDS)-0833, 2021). A site's number counts its element's sites in the structure's order.", "Spin–orbit coupling is left out, which can move the gradients at and beside Hf. In our tests it moved some heavy elements' by next to nothing, and Bi's in Bi₂Se₃ by over half."], "caution": "Some of these results are doubtful; see the notes after them.", "structure": {"cell": {"a": 7.305, "c": 3.761}, "sites": [["Hf", "3f", 0.2542, 0, 0], ["Zr", "3g", 0.5947, 0, 0.5], ["Si", "1b", 0, 0, 0.5], ["Si", "2c", "1/3", "2/3", 0]], "relaxed_in": "r²SCAN", "starting_structure": "a calculated one from the Alexandria database"}, "values": {"sites": {"Hf": {"Vzz_1e21_V_per_m2": -7.57, "asymmetry": 0.79, "Vzz_axis": "at right angles to c", "isotope": "177Hf", "quadrupole_coupling_size_MHz": 616, "highest_NQR_line_MHz": 123}, "Zr": {"Vzz_1e21_V_per_m2": 2.58, "asymmetry": 0.84, "isotope": "91Zr", "quadrupole_coupling_size_MHz": 11.0, "highest_NQR_line_MHz": 2.99}, "Si1": {"Vzz_1e21_V_per_m2": -1.93, "asymmetry": 0.0}, "Si2": {"Vzz_1e21_V_per_m2": 2.29, "asymmetry": 0.0}}}, "ground_state": {"method": "r²SCAN", "program": "dft", "energy_above_hull_meV_per_atom": 25, "magnetic_order": "none"}, "notes_on_the_results": {"notes": ["At Zr, Si1 and Si2, a coarser mesh of k-points may change the gradient by up to a quarter, or by 0.04 × 10²¹ V/m² where it is small.", "Where the asymmetry is near 1, Vzz's sign and axis say little.", "The remaining notes are on the crystal's structure and ground state.", "Another structure of this formula, one from Alexandria in space group Fmmm, lies 22 meV per atom below the crystal."]}, "run_times": {"this_property": ["r²SCAN single point with electric field gradients (9 atoms, 2,662 k-points): 17 s on 16 vCPUs (AMD EPYC).", "r²SCAN single point with electric field gradients (9 atoms, 1,377 k-points): 41 s on 4 vCPUs (Intel Xeon).", "Together these used 7.3 vCPU-minutes."]}}